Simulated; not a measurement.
{"formula": "CaPaV2O8", "space_group": "I-4m2", "property": "electric field gradients and quadrupole couplings", "method": {"name": "r²SCAN", "program": "dft", "known_error": "In our tests on 74 crystals, none a known magnet or with a U, 83 quadrupole couplings lay typically 10% from the measured ones, but small ones can be far off, and in four salts with nearly degenerate d orbitals Fe's Mössbauer splittings were mostly 1.6 to 3 times too large."}, "notes": ["The gradients are for atoms at rest. Vzz is the tensor's principal value of largest size. A coupling is the size of eQVzz/h, for the isotope's tabulated quadrupole moment Q (Stone, IAEA, INDC(NDS)-0833, 2021). A site's number counts its element's sites in the structure's order.", "Spin–orbit coupling is left out, which can move the gradients at and beside Pa. In our tests it moved some heavy elements' by next to nothing, and Bi's in Bi₂Se₃ by over half.", "The gradients are those of the magnetic state, whose order, uneven filling of the orbitals or slight distortion can give a site a gradient or an asymmetry that the structure's symmetry forbids. Where it makes a site's atoms differ, the largest is given. An NQR line leaves out the hyperfine field of that order, which would split it.", "The remaining notes are on the crystal's structure and ground state.", "Few compounds of Pa have been made, so a missing competing phase is likelier than usual.", "Without a U, r²SCAN can turn an insulating oxide or halide with moments into a metal.", "r²SCAN can give a metal moments that are too large, or that the real one lacks, and can choose the wrong order."], "caution": "Some of these results are doubtful; see the notes after them.", "structure": {"cell": {"a": 7.126, "c": 6.385}, "sites": [["Ca", "2a", 0, 0, 0], ["Pa", "2c", 0, 0.5, 0.25], ["V", "2b", 0, 0, 0.5], ["V", "2d", 0, 0.5, 0.75], ["O", "8i", 0.1957, 0, 0.6677], ["O", "8i", 0.3204, 0, 0.0731]], "relaxed_in": "r²SCAN", "starting_structure": "a calculated one from the Alexandria database"}, "values": {"sites": {"Ca": {"Vzz_1e21_V_per_m2": 2.3, "asymmetry": 0.0, "isotope": "43Ca", "quadrupole_coupling_size_MHz": 2.27, "highest_NQR_line_MHz": 0.487}, "Pa": {"Vzz_1e21_V_per_m2": null}, "V1": {"Vzz_1e21_V_per_m2": -6.28, "asymmetry": 0.0, "Vzz_axis": "along c", "isotope": "51V", "quadrupole_coupling_size_MHz": 7.9, "highest_NQR_line_MHz": 1.69}, "V2": {"Vzz_1e21_V_per_m2": -6.39, "asymmetry": 0.0, "Vzz_axis": "along c", "isotope": "51V", "quadrupole_coupling_size_MHz": 8.04, "highest_NQR_line_MHz": 1.72}, "O1": {"Vzz_1e21_V_per_m2": 2.45, "asymmetry": 0.19, "isotope": "17O", "quadrupole_coupling_size_MHz": 1.51, "highest_NQR_line_MHz": 0.451}, "O2": {"Vzz_1e21_V_per_m2": 2.13, "asymmetry": 0.78, "isotope": "17O", "quadrupole_coupling_size_MHz": 1.32, "highest_NQR_line_MHz": 0.361}}}, "ground_state": {"method": "r²SCAN", "program": "dft", "energy_above_hull_meV_per_atom": 22, "magnetic_order": "ferromagnetic"}, "notes_on_the_results": {"notes": ["In 10²¹ V/m², Vzz comes out as +23.2 (asymmetry 0.00) at Pa. That isn't given as a value, since the f shell may be partly filled, and this calculation can't be relied on for which of its orbitals are filled.", "By Löwdin's projections, V1's d orbitals hold 3.28 electrons, and dxy + dx²−y² − (dxz + dyz)/2 − dz² is −0.28, with z along the axis of Vzz; V2's d orbitals hold 3.28 electrons, and dxy + dx²−y² − (dxz + dyz)/2 − dz² is −0.02, with z along the axis of Vzz. These counts move charge from anions to cations, so they compare only between sites with like neighbours, and to about 0.03 electron. A positive imbalance makes Vzz more positive, but uneven p orbitals, which aren't counted, often outweigh it.", "At Ca, O1 and O2, a coarser mesh of k-points may change the gradient by up to a quarter, or by 0.04 × 10²¹ V/m² where it is small.", "The remaining notes are on the crystal's structure and ground state.", "The V ions lie on a symmetry axis and, by a rough count from the net moment, may have their d level partly filled, and no run started from a Jahn–Teller distortion that alternates from ion to ion. So r²SCAN could have missed a gap that needs such a distortion, or an order of the orbitals or charges.", "The ground state's Fermi level lies about 0.3 eV above a gap of about 2.9 eV, with 1 electron between them for every 12 atoms."]}, "run_times": {"this_property": ["r²SCAN single point with electric field gradients, 2 runs (12 atoms, spin-polarised): 52 s (576 k-points) and 57 s (11×11×11 k-mesh) on 16 vCPUs (Intel Xeon).", "r²SCAN single point (12 atoms, 576 k-points, spin-polarised): 46 s on 16 vCPUs (Intel Xeon).", "Together these used 41 vCPU-minutes."]}}